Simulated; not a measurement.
{"material": "amorphous Ti₀.₇Sc₀.₃O₁.₈₅ on GaN", "family": "amorphous insulators on GaN and silicon carbide", "design": {"channel": "GaN", "host": "Ti", "guest": "Sc", "share": 0.3, "nitrogen": 0}, "what": "one cell of amorphous Ti₀.₇Sc₀.₃O₁.₈₅", "formula": "Sc12Ti28O74", "method": "Quenched from the melt with the learned potential PET-MAD, which also gave the vibrations, and relaxed with its cell in r²SCAN (our DFT code). The gap with vibrations is from one snapshot, so its difference from the gap at rest is noisy. A gap is at Γ. It passes over one filled level for every 20 anions, and up to as many empty ones that are spread over fewer than ten atoms. The number of empty levels that are passed over is 2 in r²SCAN, 0 in HSE06, and in dielectric-dependent PBE0 0 at rest and 4 in the snapshot. So those four gaps may not all end on the same level. With no empty level passed over in each, and the same filled ones, the gaps would be 3.44, 4.66, 5.08 and 4.78 eV. Our DFT code is version 0.2.0, and VASP is version 6.6.1, in our patched build r10. PET-MAD gives forces in two ways, as the gradient of its energy and by a quicker direct prediction, which needn't agree with it. This cell was quenched with the gradient, and the glasses in the method's own check against measurements with the direct forces. The optical permittivity is from r²SCAN in VASP.", "check_against_measurements": {"summary": "Barriers for holes were compared with 18 photoemission values from three groups, mostly of simple oxides on GaN. A change of insulator within one group's values was 0.63 eV off, against 1.03 eV for predicting no change, but among the metal oxides alone it was hardly better than predicting no change. Barriers for electrons failed the same check (1.6 eV off, no better than no change), and oxynitrides, the interface's own dipole and the other properties are unchecked.", "properties": {"barrier for holes": {"bar": "missed, with an error in a change of 0.63 eV, where 0.5 was allowed and predicting no change gives 1.03", "least_change_taken_as_resolved": "0.65 eV"}}, "failed": {"barrier for electrons": "an error in a change of 1.63 eV, against a bar of 0.50 and 1.60 for predicting no change"}}, "known_limit": "Against 12 measured cases on GaN and SiC, ten of this method's conduction edges were within about 0.8 eV, as often high as low. MgO's was about 3 eV too low, and that of an oxide of Al and Ti 1.5 eV too high. So a change in the barrier for electrons between insulators was no better than predicting none.", "caveats": ["By our own rule, a cell is partly crystallised if its cations' strongest Bragg peak is over half a perfect crystal's. Glassy ones have 0.15 to 0.4 of it, and some lie between.", "The hybrid's gaps of these glasses can miss those of real films by about 2 eV either way. Silica's is 9.9 eV against a measured 8.9 (Afanas'ev and Stesmans, 2000), and MgO's barriers on GaN are 2.3 eV for holes and 0.1 for electrons, against a measured 1.2 and 2.8 (Supardan and colleagues, 2019)."], "quench_ps": 13.8, "partly_crystallised": false, "density_g_cm3": 3.574, "optical_permittivity_zz": 4.661, "gap_ev": {"r2scan": 3.512, "hse06": 4.655, "dielectric_dependent_pbe0": 5.08, "dielectric_dependent_pbe0_with_vibrations": 5.016}, "cations": {"Sc": {"anions_around": 6.083, "median_bond_angstrom": 2.128}, "Ti": {"anions_around": 5.571, "median_bond_angstrom": 1.945}}, "largest_force_left_ev_angstrom": 0.202, "structure_from_learned_potential": {"lattice_angstrom": [[11.299, 0.0, 0.0], [0.0, 11.299, 0.0], [0.0, 0.0, 11.299]], "sites_fractional": [["O", 0.4955, 0.7517, 0.2115], ["O", 0.8037, 0.8855, 0.4668], ["O", 0.8584, 0.4496, 0.6793], ["Ti", 0.3329, 0.4573, 0.1938], ["O", 0.9151, 0.944, 0.6771], ["Ti", 0.5398, 0.8716, 0.7044], ["Ti", 0.809, 0.7906, 0.033], ["O", 0.7483, 0.5361, 0.8575], ["Ti", 0.589, 0.8953, 0.2179], ["O", 0.6963, 0.8532, 0.6653], ["O", 0.4622, 0.1692, 0.4375], ["O", 0.6245, 0.3535, 0.9388], ["O", 0.8952, 0.0725, 0.412], ["O", 0.7483, 0.8264, 0.2116], ["O", 0.2257, 0.4293, 0.3839], ["Ti", 0.5874, 0.3851, 0.2316], ["Sc", 0.3284, 0.2525, 0.3576], ["Ti", 0.3013, 0.9435, 0.353], ["O", 0.3519, 0.1015, 0.0255], ["Ti", 0.0632, 0.3301, 0.9081], ["O", 0.642, 0.308, 0.7081], ["Sc", 0.3157, 0.8547, 0.6168], ["Sc", 0.7738, 0.6113, 0.2307], ["Ti", 0.3642, 0.507, 0.8924], ["O", 0.1585, 0.4793, 0.1709], ["O", 0.0244, 0.9704, 0.8895], ["O", 0.4206, 0.458, 0.7168], ["O", 0.3976, 0.1986, 0.6908], ["Ti", 0.2753, 0.1244, 0.6179], ["O", 0.3845, 0.8303, 0.0126], ["O", 0.4923, 0.9454, 0.5652], ["O", 0.9004, 0.1884, 0.5944], ["Sc", 0.7359, 0.2301, 0.8676], ["O", 0.2477, 0.8484, 0.231], ["O", 0.3256, 0.568, 0.0525], ["O", 0.025, 0.6098, 0.8239], ["Ti", 0.4783, 0.5788, 0.6286], ["O", 0.509, 0.5706, 0.909], ["Sc", 0.2119, 0.1339, 0.1187], ["O", 0.2332, 0.2367, 0.5152], ["O", 0.7536, 0.3581, 0.474], ["Sc", 0.8954, 0.2581, 0.4138], ["O", 0.4155, 0.5756, 0.4821], ["O", 0.0039, 0.3097, 0.2739], ["O", 0.4893, 0.433, 0.112], ["Ti", 0.8576, 0.9344, 0.3137], ["Ti", 0.0604, 0.9567, 0.7443], ["Sc", 0.4544, 0.9811, 0.9361], ["Sc", 0.1731, 0.3991, 0.5593], ["O", 0.0995, 0.6203, 0.3671], ["O", 0.5917, 0.7467, 0.4404], ["O", 0.8042, 0.9474, 0.9772], ["Ti", 0.5059, 0.6516, 0.3504], ["O", 0.0123, 0.3753, 0.5054], ["Ti", 0.6473, 0.511, 0.9763], ["Ti", 0.8625, 0.6221, 0.78], ["O", 0.9776, 0.4312, 0.001], ["O", 0.2565, 0.0895, 0.2926], ["O", 0.3384, 0.6115, 0.276], ["O", 0.1499, 0.0886, 0.7095], ["O", 0.7743, 0.2594, 0.2677], ["O", 0.2688, 0.6297, 0.8254], ["O", 0.2895, 0.7808, 0.4519], ["O", 0.6029, 0.9078, 0.8544], ["Ti", 0.3341, 0.7346, 0.1182], ["Sc", 0.8817, 0.3589, 0.1407], ["O", 0.6815, 0.0902, 0.5424], ["O", 0.0776, 0.2047, 0.0104], ["O", 0.1692, 0.7254, 0.0731], ["O", 0.1528, 0.817, 0.7002], ["O", 0.812, 0.657, 0.3988], ["Ti", 0.7212, 0.1383, 0.1816], ["O", 0.7626, 0.0776, 0.7793], ["Sc", 0.115, 0.563, 0.0149], ["O", 0.5787, 0.9804, 0.0922], ["Ti", 0.4925, 0.2833, 0.7831], ["O", 0.997, 0.8613, 0.2999], ["O", 0.5377, 0.1596, 0.8846], ["Ti", 0.7506, 0.735, 0.514], ["O", 0.9166, 0.2721, 0.8284], ["O", 0.1899, 0.4321, 0.9237], ["O", 0.4579, 0.9487, 0.3299], ["O", 0.9505, 0.7581, 0.0906], ["O", 0.8624, 0.0404, 0.185], ["Ti", 0.2449, 0.6253, 0.4217], ["O", 0.4508, 0.7331, 0.676], ["O", 0.5741, 0.2246, 0.1735], ["Ti", 0.8283, 0.0363, 0.5611], ["O", 0.391, 0.3432, 0.903], ["Ti", 0.7656, 0.9245, 0.8098], ["O", 0.6352, 0.5616, 0.5988], ["O", 0.2667, 0.9949, 0.5167], ["O", 0.9257, 0.5166, 0.2283], ["O", 0.8525, 0.6804, 0.6364], ["O", 0.8032, 0.1995, 0.0393], ["Ti", 0.9551, 0.3179, 0.6725], ["Ti", 0.715, 0.4176, 0.6086], ["Ti", 0.1498, 0.6545, 0.7303], ["Sc", 0.9436, 0.0641, 0.0219], ["O", 0.6167, 0.5459, 0.3041], ["Sc", 0.4611, 0.2475, 0.0359], ["O", 0.3041, 0.2911, 0.1694], ["O", 0.3893, 0.9424, 0.7646], ["O", 0.8289, 0.7603, 0.8645], ["O", 0.4461, 0.3893, 0.3176], ["O", 0.7217, 0.4466, 0.1327], ["O", 0.091, 0.9905, 0.1107], ["Ti", 0.0658, 0.4648, 0.302], ["Ti", 0.5558, 0.0468, 0.4492], ["O", 0.1051, 0.3486, 0.7255], ["O", 0.6664, 0.0251, 0.3087], ["Ti", 0.0853, 0.8415, 0.1632], ["O", 0.1943, 0.5806, 0.5908], ["O", 0.7146, 0.6589, 0.0586]]}, "structure_after_r2scan": {"lattice_angstrom": [[10.984, -0.293, 0.216], [-0.293, 11.2, 0.201], [0.216, 0.201, 11.587]], "sites_fractional": [["O", 0.4869, 0.7537, 0.2156], ["O", 0.7916, 0.8895, 0.4711], ["O", 0.8166, 0.4663, 0.6744], ["Ti", 0.3355, 0.4589, 0.1949], ["O", 0.9425, 0.9562, 0.6656], ["Ti", 0.5733, 0.8695, 0.7381], ["Ti", 0.8151, 0.747, 0.9797], ["O", 0.7732, 0.593, 0.8909], ["Ti", 0.5939, 0.8855, 0.2365], ["O", 0.711, 0.9663, 0.6834], ["O", 0.4424, 0.165, 0.4508], ["O", 0.6339, 0.3781, 0.935], ["O", 0.9023, 0.0804, 0.4149], ["O", 0.7451, 0.8274, 0.2418], ["O", 0.2133, 0.4032, 0.3795], ["Ti", 0.5989, 0.3813, 0.2391], ["Sc", 0.3136, 0.2455, 0.3536], ["Ti", 0.2891, 0.9445, 0.3425], ["O", 0.3477, 0.1103, 0.0326], ["Ti", 0.0487, 0.3523, 0.8953], ["O", 0.6527, 0.2803, 0.721], ["Sc", 0.3161, 0.8477, 0.6075], ["Sc", 0.7909, 0.6317, 0.2224], ["Ti", 0.3601, 0.5203, 0.9087], ["O", 0.1575, 0.4766, 0.1766], ["O", 0.0299, 0.9848, 0.8683], ["O", 0.4943, 0.4247, 0.675], ["O", 0.3915, 0.1894, 0.7049], ["Ti", 0.3224, 0.1024, 0.5912], ["O", 0.3902, 0.8408, 0.0292], ["O", 0.465, 0.9769, 0.5835], ["O", 0.8752, 0.1954, 0.6116], ["Sc", 0.7276, 0.235, 0.883], ["O", 0.2278, 0.8405, 0.2301], ["O", 0.3352, 0.5785, 0.0616], ["O", 0.0065, 0.563, 0.7611], ["Ti", 0.4712, 0.5868, 0.6301], ["O", 0.5164, 0.5829, 0.9038], ["Sc", 0.1972, 0.1414, 0.1104], ["O", 0.2316, 0.2134, 0.5213], ["O", 0.7121, 0.3654, 0.481], ["Sc", 0.8497, 0.2573, 0.4265], ["O", 0.4131, 0.5744, 0.4866], ["O", 0.9736, 0.3079, 0.2888], ["O", 0.4957, 0.4424, 0.1119], ["Ti", 0.8531, 0.9512, 0.3148], ["Ti", 0.0761, 0.9111, 0.7492], ["Sc", 0.4714, 0.0008, 0.9766], ["Sc", 0.1596, 0.3686, 0.5536], ["O", 0.0892, 0.6023, 0.3792], ["O", 0.5866, 0.7615, 0.4172], ["O", 0.8314, 0.9067, 0.9887], ["Ti", 0.5027, 0.6444, 0.3478], ["O", 0.9887, 0.3756, 0.5085], ["Ti", 0.6384, 0.5263, 0.9903], ["Ti", 0.8606, 0.6283, 0.7527], ["O", 0.9626, 0.4308, 0.0044], ["O", 0.2458, 0.0902, 0.2782], ["O", 0.333, 0.6034, 0.2849], ["O", 0.2247, 0.9897, 0.6949], ["O", 0.7374, 0.2705, 0.2747], ["O", 0.3405, 0.5793, 0.7587], ["O", 0.2822, 0.7684, 0.4549], ["O", 0.6818, 0.8211, 0.8458], ["Ti", 0.326, 0.7367, 0.1267], ["Sc", 0.8703, 0.3541, 0.149], ["O", 0.6879, 0.1143, 0.5105], ["O", 0.0743, 0.2217, 0.9892], ["O", 0.163, 0.7277, 0.0674], ["O", 0.1733, 0.7602, 0.7188], ["O", 0.8224, 0.6494, 0.3933], ["Ti", 0.6977, 0.1309, 0.1794], ["O", 0.8128, 0.0802, 0.8599], ["Sc", 0.0621, 0.5713, 0.0629], ["O", 0.6006, 0.995, 0.1099], ["Ti", 0.4927, 0.2832, 0.7797], ["O", 0.9837, 0.8636, 0.2851], ["O", 0.5407, 0.1725, 0.9058], ["Ti", 0.7402, 0.7227, 0.4932], ["O", 0.8987, 0.3087, 0.8318], ["O", 0.1696, 0.5045, 0.9003], ["O", 0.454, 0.9522, 0.3355], ["O", 0.9345, 0.717, 0.0883], ["O", 0.856, 0.0543, 0.1828], ["Ti", 0.2387, 0.6153, 0.4313], ["O", 0.4749, 0.7536, 0.6602], ["O", 0.5567, 0.2259, 0.1699], ["Ti", 0.8264, 0.0298, 0.5606], ["O", 0.3854, 0.3609, 0.8945], ["Ti", 0.8229, 0.9309, 0.8073], ["O", 0.6328, 0.587, 0.5815], ["O", 0.2528, 0.9791, 0.4896], ["O", 0.9387, 0.5208, 0.2128], ["O", 0.8175, 0.718, 0.6329], ["O", 0.7917, 0.21, 0.0507], ["Ti", 0.9253, 0.3362, 0.6698], ["Ti", 0.6684, 0.419, 0.6127], ["Ti", 0.1683, 0.5965, 0.7374], ["Sc", 0.926, 0.0667, 0.0067], ["O", 0.6192, 0.5496, 0.3006], ["Sc", 0.4551, 0.2707, 0.0373], ["O", 0.2962, 0.298, 0.1599], ["O", 0.4688, 0.9442, 0.8172], ["O", 0.9209, 0.7766, 0.8275], ["O", 0.4422, 0.3838, 0.3129], ["O", 0.7239, 0.4567, 0.1349], ["O", 0.081, 0.9896, 0.0909], ["Ti", 0.0593, 0.4542, 0.3106], ["Ti", 0.55, 0.0499, 0.455], ["O", 0.0912, 0.3446, 0.7197], ["O", 0.6676, 0.0248, 0.3162], ["Ti", 0.0735, 0.8412, 0.1523], ["O", 0.1947, 0.5476, 0.5869], ["O", 0.6917, 0.6749, 0.0738]]}, "run_times": ["r²SCAN and HSE06 on the channel's crystal in our DFT code (4 atoms): 11 s on 16 vCPUs (Intel Xeon).", "melt and quench of the insulator on the channel with PET-MAD, 10 runs (291 atoms): 641 to 2,564 s each on 16 vCPUs (AMD EPYC, Intel Xeon).", "r²SCAN relaxation of the stack in our DFT code, 10 runs (381 atoms): 397 to 714 s each on 16 vCPUs (AMD EPYC, Intel Xeon).", "melt, quench and vibrations of the glass with PET-MAD, on its energy's gradient, 6 runs (114 atoms): 3,923 to 4,163 s each on 4 vCPUs (AMD EPYC).", "r²SCAN relaxation of the glass in our DFT code, 6 runs (114 atoms): 209 to 2,158 s each on 16 vCPUs (AMD EPYC, Intel Xeon).", "levels of the glass in our DFT code, once with HSE06 and twice with dielectric-dependent PBE0, 6 runs (114 atoms): 312 to 737 s each on 16 vCPUs (AMD EPYC, Intel Xeon)."]}